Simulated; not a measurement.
{"material": "amorphous Hf₀.₉B₀.₁O₁.₉₅ on Si", "family": "amorphous insulators on silicon, germanium and other cubic channels", "design": {"channel": "Si", "host": "Hf", "guest": "B", "share": 0.1, "nitrogen": 0}, "what": "one periodic stack of amorphous Hf₀.₉B₀.₁O₁.₉₅ and Si(001), with two interfaces", "formula": "Hf34B4O90Si88", "method": "A stack is periodic, with two abrupt interfaces on Si(001), and has no native oxide, interlayer, hydrogen or fixed charge. The insulator has just enough extra anions to take the electrons of the faces' cut bonds. The insulator was melted and quenched between the faces by the learned potential PET-MAD, with every mass set to 25 u, under restraints that keep the channel whole, its back bonds free of anions, the anions apart and the film unpolarised. Then r²SCAN relaxed it for up to about eight steps at one k-point, with the channel's inner planes held, and lined up the two sides by the potentials at their atoms. The insulator's edges are medians over 6 cells of the glass alone, which PET-MAD quenched and r²SCAN relaxed. They are from PBE0 with 1/ε∞ of exact exchange, in one snapshot of PET-MAD's zero-point and 300 K vibrations. The channel's edges are HSE06's at r²SCAN's lattice, with the valence edge raised as spin–orbit coupling raises r²SCAN's. The code is our DFT code, but for the channel's lattice and spin–orbit shift and the glass's ε∞, which are VASP's.", "check_against_measurements": {"summary": "This method failed its check, against internal photoemission from one group on 12 channels and photoemission from seven groups on silicon. Between channels, a change in the insulator's conduction edge over the channel's valence edge was 0.68 eV off (root mean square), where 0.5 was allowed and predicting no change gives 0.70. A change of insulator was 0.69 eV off for electrons, against 0.64, and 0.87 for holes, against 0.92. Without silica, both were about twice as far off as predicting no change. Against internal photoemission, the conduction edges of insulators other than silica lay 0.5 eV too low on silicon, on average, and 0.5 eV too high on germanium. Barriers for holes were 0.7 eV too high on average, and Al₂O₃'s and HfO₂'s on silicon 0.9 to 2.3 eV too high. Nine of the alloy channels weren't compared, SiGe among them. The channel's gap, which the barrier for electrons subtracts, is unchecked, as are the density, the permittivity and the bonds.", "properties": {}}, "caveats": ["The potential feels no long-range field, and it sets where the ions near the interface end up, and so the interface's dipole. Melting eight pairs again in r²SCAN moved their mean barriers by up to 0.7 eV, and the standard errors leave that out.", "A stack has a gap if r²SCAN gives it over 0.3 eV at its one k-point. The others are averaged in, and the mean is unsound if they are the majority.", "By our own rule, a cell is partly crystallised if its cations' strongest Bragg peak is over half a perfect crystal's. Glassy ones have 0.15 to 0.4 of it, and some lie between.", "The hybrid's gaps of these glasses can miss those of real films by about 2 eV either way. Silica's is 9.9 eV against a measured 8.9 (Afanas'ev and Stesmans, 2000)."], "against_photoemission": "This very pair wasn't compared. In the check's HfO₂ on Si, the insulator's conduction edge over the channel's valence edge is 0.65 eV below the median of 3 series of measurements (whose values span 0.1 eV), and the barrier for holes is 1.12 eV above the median of 6 series of measurements (whose values span 0.6 eV). In the check's Hf₀.₉Si₀.₁O₂ on Si, the insulator's conduction edge over the channel's valence edge is 0.25 eV below one group's measured value, and the barrier for holes is 0.63 eV above one group's measured value. This design may miss by another amount.", "this_stack": {"electron_barrier_ev": 1.16, "hole_barrier_ev": 3.991, "r2scan_gap_at_one_k_point_ev": 1.262}, "mean_of_all_stacks": {"electron_barrier_ev": 1.274, "hole_barrier_ev": 3.879, "percent_with_a_gap": 100.0}, "partly_crystallised": false, "strongest_bragg_peak_of_the_cations": 0.261, "mean_atom_of_the_channel_faces": {"bonds_to_insulator_anions": 2.0, "bonds_to_insulator_cations": 0.0, "bonds_along_the_face": 0.0, "share_with_under_four_bonds": 0.0}, "largest_force_left_ev_angstrom": 0.02, "quench_ps": 13.8, "structure_from_learned_potential": {"lattice_angstrom": [[10.88, 0.0, 0.0], [0.0, 10.88, 0.0], [0.0, 0.0, 30.416]], "sites_fractional": [["Si", 0.9671, 0.9641, 0.4446], ["Si", 0.28, 0.2633, 0.4457], ["Si", 0.0254, 0.5258, 0.4543], ["Si", 0.2258, 0.7398, 0.4473], ["Si", 0.5133, 0.017, 0.4413], ["Si", 0.7241, 0.221, 0.4416], ["Si", 0.4909, 0.4691, 0.4503], ["Si", 0.7579, 0.7583, 0.4543], ["Si", 0.1245, 0.3751, 0.408], ["Si", 0.3742, 0.1244, 0.3974], ["Si", 0.1155, 0.8673, 0.3995], ["Si", 0.3794, 0.6247, 0.4087], ["Si", 0.6233, 0.371, 0.3999], ["Si", 0.8732, 0.1168, 0.4015], ["Si", 0.6245, 0.8649, 0.4044], ["Si", 0.873, 0.6213, 0.4077], ["Si", 0.0011, 0.2505, 0.3603], ["Si", 0.2445, 0.9961, 0.3572], ["Si", 0.9918, 0.7413, 0.3572], ["Si", 0.2508, 0.5002, 0.3611], ["Si", 0.4989, 0.2502, 0.3549], ["Si", 0.7456, 0.9941, 0.3577], ["Si", 0.4973, 0.746, 0.3595], ["Si", 0.7519, 0.5005, 0.3593], ["Si", 0.125, 0.125, 0.313], ["Si", 0.375, 0.375, 0.313], ["Si", 0.125, 0.625, 0.313], ["Si", 0.375, 0.875, 0.313], ["Si", 0.625, 0.125, 0.313], ["Si", 0.875, 0.375, 0.313], ["Si", 0.625, 0.625, 0.313], ["Si", 0.875, 0.875, 0.313], ["Si", 0.0, 0.0, 0.2683], ["Si", 0.25, 0.25, 0.2683], ["Si", 0.0, 0.5, 0.2683], ["Si", 0.25, 0.75, 0.2683], ["Si", 0.5, 0.0, 0.2683], ["Si", 0.75, 0.25, 0.2683], ["Si", 0.5, 0.5, 0.2683], ["Si", 0.75, 0.75, 0.2683], ["Si", 0.125, 0.375, 0.2236], ["Si", 0.375, 0.125, 0.2236], ["Si", 0.125, 0.875, 0.2236], ["Si", 0.375, 0.625, 0.2236], ["Si", 0.625, 0.375, 0.2236], ["Si", 0.875, 0.125, 0.2236], ["Si", 0.625, 0.875, 0.2236], ["Si", 0.875, 0.625, 0.2236], ["Si", 0.0, 0.25, 0.1788], ["Si", 0.25, 0.0, 0.1788], ["Si", 0.0, 0.75, 0.1788], ["Si", 0.25, 0.5, 0.1788], ["Si", 0.5, 0.25, 0.1788], ["Si", 0.75, 0.0, 0.1788], ["Si", 0.5, 0.75, 0.1788], ["Si", 0.75, 0.5, 0.1788], ["Si", 0.125, 0.125, 0.1341], ["Si", 0.375, 0.375, 0.1341], ["Si", 0.125, 0.625, 0.1341], ["Si", 0.375, 0.875, 0.1341], ["Si", 0.625, 0.125, 0.1341], ["Si", 0.875, 0.375, 0.1341], ["Si", 0.625, 0.625, 0.1341], ["Si", 0.875, 0.875, 0.1341], ["Si", 0.9987, 0.0017, 0.0902], ["Si", 0.2509, 0.2464, 0.0892], ["Si", 0.9967, 0.5015, 0.0864], ["Si", 0.2486, 0.7498, 0.0882], ["Si", 0.5018, 0.9981, 0.088], ["Si", 0.7499, 0.2514, 0.0885], ["Si", 0.4952, 0.505, 0.0911], ["Si", 0.7538, 0.7472, 0.0874], ["Si", 0.1232, 0.3692, 0.0445], ["Si", 0.3742, 0.1198, 0.0429], ["Si", 0.1124, 0.8687, 0.0453], ["Si", 0.3811, 0.6317, 0.0433], ["Si", 0.6119, 0.3744, 0.0479], ["Si", 0.8848, 0.1329, 0.0443], ["Si", 0.6307, 0.8762, 0.0428], ["Si", 0.8719, 0.6215, 0.0371], ["Si", 0.0361, 0.2225, 0.9939], ["Si", 0.2283, 0.0024, 0.0035], ["Si", 0.9665, 0.7846, 0.9926], ["Si", 0.2658, 0.483, 0.0057], ["Si", 0.4678, 0.2766, 0.9997], ["Si", 0.7691, 0.0003, 0.0014], ["Si", 0.5342, 0.7288, 0.9963], ["Si", 0.7183, 0.5006, 0.9994], ["Hf", 0.6619, 0.322, 0.5389], ["O", 0.6104, 0.1493, 0.8609], ["O", 0.0932, 0.7132, 0.7996], ["O", 0.5103, 0.0405, 0.7644], ["O", 0.4672, 0.7835, 0.5177], ["O", 0.4119, 0.2305, 0.819], ["O", 0.7097, 0.2345, 0.7916], ["O", 0.7269, 0.0904, 0.9618], ["O", 0.0627, 0.404, 0.8045], ["O", 0.1815, 0.1972, 0.6684], ["O", 0.8362, 0.8397, 0.6484], ["O", 0.8649, 0.8647, 0.4631], ["Hf", 0.9693, 0.5669, 0.818], ["O", 0.059, 0.6083, 0.875], ["O", 0.7347, 0.5913, 0.682], ["Hf", 0.6943, 0.2478, 0.9293], ["Hf", 0.0363, 0.7745, 0.738], ["B", 0.2793, 0.0676, 0.852], ["O", 0.8997, 0.6292, 0.7578], ["Hf", 0.3611, 0.8595, 0.911], ["O", 0.1684, 0.104, 0.5671], ["O", 0.1262, 0.9348, 0.7646], ["O", 0.3102, 0.4383, 0.7618], ["O", 0.3321, 0.9422, 0.55], ["O", 0.2283, 0.7487, 0.7315], ["B", 0.3841, 0.8769, 0.5116], ["O", 0.6991, 0.9485, 0.8154], ["Hf", 0.5014, 0.0235, 0.8282], ["O", 0.2208, 0.7315, 0.6326], ["O", 0.6157, 0.6736, 0.7906], ["O", 0.3791, 0.3714, 0.458], ["O", 0.5735, 0.4007, 0.7598], ["Hf", 0.865, 0.0056, 0.6875], ["Hf", 0.1412, 0.9489, 0.5347], ["O", 0.3612, 0.0428, 0.8851], ["O", 0.0608, 0.9146, 0.6789], ["Hf", 0.6733, 0.7552, 0.6624], ["O", 0.0421, 0.0133, 0.4869], ["O", 0.6614, 0.8506, 0.7204], ["O", 0.1503, 0.41, 0.5699], ["Hf", 0.5351, 0.9931, 0.702], ["O", 0.0119, 0.2511, 0.9418], ["O", 0.4355, 0.9849, 0.4867], ["O", 0.4894, 0.8004, 0.9525], ["Hf", 0.9139, 0.5142, 0.6984], ["O", 0.6617, 0.3847, 0.8784], ["O", 0.0135, 0.7616, 0.9423], ["Hf", 0.3687, 0.1275, 0.5393], ["O", 0.0127, 0.665, 0.6835], ["O", 0.2672, 0.9258, 0.9601], ["O", 0.5069, 0.843, 0.6579], ["Hf", 0.0166, 0.1592, 0.8844], ["O", 0.862, 0.891, 0.9842], ["B", 0.8667, 0.1996, 0.603], ["O", 0.7655, 0.2866, 0.4867], ["O", 0.7568, 0.2271, 0.5843], ["Hf", 0.9955, 0.2721, 0.7595], ["O", 0.2598, 0.8305, 0.4906], ["Hf", 0.6783, 0.2791, 0.7251], ["Hf", 0.9633, 0.4611, 0.5665], ["Hf", 0.4633, 0.5585, 0.7611], ["O", 0.1896, 0.1576, 0.8529], ["O", 0.3339, 0.962, 0.7007], ["O", 0.1845, 0.2194, 0.7558], ["O", 0.2636, 0.1901, 0.492], ["Hf", 0.7565, 0.7954, 0.7833], ["O", 0.3791, 0.6932, 0.7991], ["Hf", 0.7049, 0.4867, 0.623], ["O", 0.7133, 0.0972, 0.7103], ["O", 0.6653, 0.6039, 0.8819], ["O", 0.2009, 0.8299, 0.8676], ["O", 0.6261, 0.6133, 0.9825], ["Hf", 0.0253, 0.7774, 0.6286], ["O", 0.8329, 0.1893, 0.8864], ["Hf", 0.5654, 0.3264, 0.8242], ["O", 0.885, 0.8815, 0.744], ["Hf", 0.7813, 0.1101, 0.8301], ["O", 0.0452, 0.6195, 0.5892], ["O", 0.7537, 0.3961, 0.9621], ["O", 0.4913, 0.8544, 0.8579], ["O", 0.2516, 0.4446, 0.6475], ["O", 0.5545, 0.4859, 0.4998], ["O", 0.7751, 0.4727, 0.5603], ["Hf", 0.517, 0.6655, 0.8514], ["O", 0.8252, 0.4906, 0.8457], ["B", 0.7219, 0.4978, 0.8707], ["O", 0.3083, 0.0007, 0.814], ["O", 0.3467, 0.2373, 0.5942], ["Hf", 0.4951, 0.2659, 0.6348], ["O", 0.1348, 0.1106, 0.987], ["O", 0.9789, 0.4799, 0.5019], ["O", 0.3658, 0.6664, 0.894], ["Hf", 0.2524, 0.3248, 0.8131], ["O", 0.3857, 0.5915, 0.5673], ["O", 0.5622, 0.4025, 0.5917], ["Hf", 0.2346, 0.5613, 0.5979], ["O", 0.9828, 0.119, 0.7208], ["O", 0.8821, 0.1104, 0.6341], ["Hf", 0.166, 0.0472, 0.7143], ["Hf", 0.246, 0.8204, 0.7994], ["O", 0.0308, 0.8718, 0.5744], ["O", 0.5254, 0.2423, 0.9522], ["Hf", 0.5522, 0.6417, 0.5403], ["Hf", 0.1601, 0.2497, 0.6049], ["O", 0.6206, 0.1161, 0.454], ["O", 0.8779, 0.7548, 0.8356], ["O", 0.6963, 0.7023, 0.4979], ["O", 0.5318, 0.1963, 0.5372], ["O", 0.6366, 0.6575, 0.6032], ["O", 0.8415, 0.3582, 0.7324], ["O", 0.446, 0.6337, 0.7023], ["O", 0.9696, 0.2708, 0.5898], ["O", 0.3635, 0.3801, 0.9873], ["O", 0.1976, 0.5416, 0.9628], ["O", 0.4764, 0.4905, 0.8298], ["Hf", 0.0157, 0.8041, 0.8793], ["Hf", 0.2188, 0.5579, 0.9004], ["O", 0.8912, 0.4658, 0.6352], ["O", 0.1288, 0.6346, 0.465], ["O", 0.6555, 0.3463, 0.6654], ["O", 0.2457, 0.4057, 0.8705], ["O", 0.5381, 0.0989, 0.6489], ["Hf", 0.2494, 0.3524, 0.704], ["Hf", 0.3401, 0.7738, 0.6808], ["O", 0.9553, 0.1707, 0.8156], ["O", 0.9836, 0.9853, 0.8831], ["O", 0.0629, 0.4064, 0.7136], ["O", 0.4203, 0.2929, 0.6927]]}, "structure_after_r2scan": {"lattice_angstrom": [[10.88, 0.0, 0.0], [0.0, 10.88, 0.0], [0.0, 0.0, 30.416]], "sites_fractional": [["Si", 0.9693, 0.966, 0.4437], ["Si", 0.2846, 0.2664, 0.446], ["Si", 0.0312, 0.5288, 0.4537], ["Si", 0.2293, 0.7422, 0.4463], ["Si", 0.5163, 0.0221, 0.4417], ["Si", 0.7255, 0.2236, 0.4421], ["Si", 0.4935, 0.4717, 0.4496], ["Si", 0.7619, 0.762, 0.4539], ["Si", 0.1274, 0.3762, 0.4086], ["Si", 0.3755, 0.1259, 0.398], ["Si", 0.1175, 0.8691, 0.3992], ["Si", 0.3831, 0.6276, 0.4088], ["Si", 0.6261, 0.3729, 0.4], ["Si", 0.8742, 0.1194, 0.4021], ["Si", 0.6263, 0.8683, 0.4053], ["Si", 0.8755, 0.6225, 0.4085], ["Si", 0.0024, 0.2518, 0.3602], ["Si", 0.2462, 0.9977, 0.357], ["Si", 0.9931, 0.7421, 0.3572], ["Si", 0.2528, 0.5012, 0.3611], ["Si", 0.5004, 0.2514, 0.355], ["Si", 0.7469, 0.9962, 0.3578], ["Si", 0.5001, 0.7491, 0.3593], ["Si", 0.754, 0.5022, 0.3591], ["Si", 0.125, 0.125, 0.313], ["Si", 0.375, 0.375, 0.313], ["Si", 0.125, 0.625, 0.313], ["Si", 0.375, 0.875, 0.313], ["Si", 0.625, 0.125, 0.313], ["Si", 0.875, 0.375, 0.313], ["Si", 0.625, 0.625, 0.313], ["Si", 0.875, 0.875, 0.313], ["Si", 0.0, 0.0, 0.2683], ["Si", 0.25, 0.25, 0.2683], ["Si", 0.0, 0.5, 0.2683], ["Si", 0.25, 0.75, 0.2683], ["Si", 0.5, 0.0, 0.2683], ["Si", 0.75, 0.25, 0.2683], ["Si", 0.5, 0.5, 0.2683], ["Si", 0.75, 0.75, 0.2683], ["Si", 0.125, 0.375, 0.2236], ["Si", 0.375, 0.125, 0.2236], ["Si", 0.125, 0.875, 0.2236], ["Si", 0.375, 0.625, 0.2236], ["Si", 0.625, 0.375, 0.2236], ["Si", 0.875, 0.125, 0.2236], ["Si", 0.625, 0.875, 0.2236], ["Si", 0.875, 0.625, 0.2236], ["Si", 0.0, 0.25, 0.1788], ["Si", 0.25, 0.0, 0.1788], ["Si", 0.0, 0.75, 0.1788], ["Si", 0.25, 0.5, 0.1788], ["Si", 0.5, 0.25, 0.1788], ["Si", 0.75, 0.0, 0.1788], ["Si", 0.5, 0.75, 0.1788], ["Si", 0.75, 0.5, 0.1788], ["Si", 0.125, 0.125, 0.1341], ["Si", 0.375, 0.375, 0.1341], ["Si", 0.125, 0.625, 0.1341], ["Si", 0.375, 0.875, 0.1341], ["Si", 0.625, 0.125, 0.1341], ["Si", 0.875, 0.375, 0.1341], ["Si", 0.625, 0.625, 0.1341], ["Si", 0.875, 0.875, 0.1341], ["Si", 0.9989, 0.0025, 0.0904], ["Si", 0.2511, 0.247, 0.089], ["Si", 0.9972, 0.502, 0.0866], ["Si", 0.2487, 0.7503, 0.0884], ["Si", 0.5013, 0.9991, 0.0882], ["Si", 0.7502, 0.2519, 0.0888], ["Si", 0.4952, 0.5053, 0.0909], ["Si", 0.7537, 0.7488, 0.0876], ["Si", 0.1247, 0.3724, 0.0441], ["Si", 0.3766, 0.1221, 0.0424], ["Si", 0.1142, 0.8709, 0.0454], ["Si", 0.3816, 0.6343, 0.0429], ["Si", 0.6142, 0.3757, 0.0479], ["Si", 0.8859, 0.1354, 0.0445], ["Si", 0.6322, 0.8801, 0.0433], ["Si", 0.8736, 0.6244, 0.0374], ["Si", 0.0372, 0.2251, 0.9951], ["Si", 0.2286, 0.0061, 0.004], ["Si", 0.9679, 0.7881, 0.9943], ["Si", 0.2695, 0.4843, 0.0054], ["Si", 0.4717, 0.279, 0.9998], ["Si", 0.7716, 0.003, 0.0018], ["Si", 0.5364, 0.7331, 0.9976], ["Si", 0.7192, 0.5057, 0.0006], ["Hf", 0.6625, 0.3348, 0.538], ["O", 0.6144, 0.1599, 0.8596], ["O", 0.1005, 0.7225, 0.7985], ["O", 0.5121, 0.0449, 0.7642], ["O", 0.4727, 0.7887, 0.5175], ["O", 0.4175, 0.2424, 0.8182], ["O", 0.7133, 0.2462, 0.7906], ["O", 0.7302, 0.0943, 0.962], ["O", 0.0687, 0.4146, 0.8038], ["O", 0.1802, 0.211, 0.6676], ["O", 0.8418, 0.8494, 0.6478], ["O", 0.8686, 0.8679, 0.4641], ["Hf", 0.9758, 0.5775, 0.8179], ["O", 0.0631, 0.6181, 0.8745], ["O", 0.7425, 0.6021, 0.6814], ["Hf", 0.7001, 0.2543, 0.9308], ["Hf", 0.0448, 0.7841, 0.737], ["B", 0.2832, 0.0808, 0.8534], ["O", 0.9082, 0.639, 0.7571], ["Hf", 0.3689, 0.8696, 0.9121], ["O", 0.1726, 0.1023, 0.5661], ["O", 0.1354, 0.9443, 0.7635], ["O", 0.3196, 0.4489, 0.7605], ["O", 0.3356, 0.9442, 0.5503], ["O", 0.2374, 0.759, 0.7312], ["B", 0.3894, 0.882, 0.5118], ["O", 0.7071, 0.9595, 0.8148], ["Hf", 0.5047, 0.0343, 0.8281], ["O", 0.2247, 0.7496, 0.6316], ["O", 0.6238, 0.6877, 0.7909], ["O", 0.3835, 0.3738, 0.4595], ["O", 0.5777, 0.4123, 0.7591], ["Hf", 0.8676, 0.0148, 0.6878], ["Hf", 0.1452, 0.9498, 0.5317], ["O", 0.365, 0.055, 0.8864], ["O", 0.0657, 0.9271, 0.6781], ["Hf", 0.6787, 0.7644, 0.6614], ["O", 0.0455, 0.0192, 0.4856], ["O", 0.6727, 0.865, 0.7187], ["O", 0.154, 0.4157, 0.5776], ["Hf", 0.5406, 0.0028, 0.701], ["O", 0.0116, 0.2582, 0.9428], ["O", 0.4406, 0.9917, 0.4881], ["O", 0.4957, 0.8089, 0.9536], ["Hf", 0.9219, 0.5242, 0.6977], ["O", 0.6701, 0.3918, 0.8782], ["O", 0.0187, 0.7654, 0.9437], ["Hf", 0.3716, 0.1301, 0.5409], ["O", 0.0202, 0.6752, 0.6826], ["O", 0.2693, 0.929, 0.9604], ["O", 0.513, 0.8545, 0.6574], ["Hf", 0.0205, 0.1697, 0.885], ["O", 0.8633, 0.8933, 0.9837], ["B", 0.8636, 0.2111, 0.6035], ["O", 0.7665, 0.2884, 0.4879], ["O", 0.7508, 0.2468, 0.5892], ["Hf", 0.0026, 0.2826, 0.7584], ["O", 0.2651, 0.8345, 0.4896], ["Hf", 0.6839, 0.2924, 0.7242], ["Hf", 0.9694, 0.469, 0.5665], ["Hf", 0.4723, 0.5729, 0.7614], ["O", 0.1956, 0.1729, 0.8537], ["O", 0.338, 0.9723, 0.6992], ["O", 0.19, 0.2292, 0.7552], ["O", 0.2706, 0.196, 0.4936], ["Hf", 0.7655, 0.8073, 0.7834], ["O", 0.3859, 0.7046, 0.8], ["Hf", 0.7109, 0.4955, 0.6227], ["O", 0.7182, 0.1101, 0.7107], ["O", 0.6718, 0.6116, 0.8833], ["O", 0.2065, 0.8318, 0.8687], ["O", 0.626, 0.6166, 0.9829], ["Hf", 0.0306, 0.7896, 0.6276], ["O", 0.8364, 0.1918, 0.8868], ["Hf", 0.5714, 0.3381, 0.8238], ["O", 0.8945, 0.8916, 0.7441], ["Hf", 0.7852, 0.1225, 0.8294], ["O", 0.0483, 0.6288, 0.5895], ["O", 0.7579, 0.4043, 0.9624], ["O", 0.4996, 0.8667, 0.8584], ["O", 0.2698, 0.4916, 0.6553], ["O", 0.5579, 0.4887, 0.4997], ["O", 0.7808, 0.4798, 0.5597], ["Hf", 0.5259, 0.6772, 0.8528], ["O", 0.8314, 0.5025, 0.8456], ["B", 0.7284, 0.506, 0.8711], ["O", 0.3097, 0.0109, 0.8158], ["O", 0.3422, 0.2425, 0.5959], ["Hf", 0.5063, 0.2696, 0.6289], ["O", 0.1348, 0.1128, 0.9864], ["O", 0.9897, 0.4818, 0.5024], ["O", 0.3759, 0.6763, 0.895], ["Hf", 0.2579, 0.3367, 0.8119], ["O", 0.3882, 0.6026, 0.5677], ["O", 0.5646, 0.4215, 0.5905], ["Hf", 0.239, 0.575, 0.5995], ["O", 0.986, 0.1277, 0.721], ["O", 0.8832, 0.1203, 0.634], ["Hf", 0.1707, 0.0589, 0.7139], ["Hf", 0.2514, 0.8297, 0.8001], ["O", 0.0343, 0.8763, 0.5721], ["O", 0.5307, 0.2467, 0.9521], ["Hf", 0.5576, 0.6475, 0.54], ["Hf", 0.1549, 0.2448, 0.6038], ["O", 0.6192, 0.1235, 0.457], ["O", 0.885, 0.7668, 0.8354], ["O", 0.7008, 0.706, 0.4981], ["O", 0.5346, 0.2052, 0.5478], ["O", 0.6432, 0.6678, 0.6028], ["O", 0.8472, 0.3691, 0.7318], ["O", 0.462, 0.6542, 0.7038], ["O", 0.967, 0.2752, 0.587], ["O", 0.3669, 0.3813, 0.9872], ["O", 0.2048, 0.5427, 0.9614], ["O", 0.4886, 0.5042, 0.8296], ["Hf", 0.0205, 0.8124, 0.8815], ["Hf", 0.2251, 0.5732, 0.9], ["O", 0.8973, 0.4729, 0.6352], ["O", 0.1328, 0.6387, 0.4657], ["O", 0.6554, 0.3594, 0.6651], ["O", 0.2568, 0.4269, 0.8673], ["O", 0.5498, 0.1055, 0.6477], ["Hf", 0.2598, 0.3676, 0.702], ["Hf", 0.3461, 0.7852, 0.68], ["O", 0.9588, 0.1847, 0.8154], ["O", 0.999, 0.9949, 0.8846], ["O", 0.0694, 0.4162, 0.7129], ["O", 0.4218, 0.2969, 0.6864]]}, "definitions": "The barrier for holes is the channel's valence edge less the insulator's, and that for electrons is the insulator's conduction edge less the channel's. By our own rule, the glass's valence edge passes over one filled level for every 20 anions, which in oxides usually puts it 0.2 to 0.7 eV under the highest, and with nitrogen can put it further. Its conduction edge passes over up to as many empty levels that are spread over fewer than ten atoms.", "run_times": ["r²SCAN and HSE06 on the channel's crystal in our DFT code (8 atoms): 26 s on 16 vCPUs (Intel Xeon).", "melt, quench and vibrations of the glass with PET-MAD, 6 runs (103 atoms): 1,745 to 2,161 s each on 4 vCPUs (AMD EPYC).", "r²SCAN relaxation of the glass in our DFT code, 6 runs (103 atoms): 133 to 695 s each on 16 vCPUs (AMD EPYC, Intel Xeon).", "levels of the glass in our DFT code, once with HSE06 and twice with dielectric-dependent PBE0, 6 runs (103 atoms): 471 to 980 s each on 16 vCPUs (AMD EPYC).", "melt and quench of the insulator on the channel with PET-MAD, 10 runs (216 atoms): 718 to 1,140 s each on 16 vCPUs (Intel Xeon).", "r²SCAN relaxation of the stack in our DFT code, 10 runs (216 atoms): 165 to 324 s each on 16 vCPUs (AMD EPYC, Intel Xeon)."]}